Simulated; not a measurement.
{"material": "Pm-3m LaMg(111) on R-3m SrSn₂As₂(0001)", "family": "joints between two conductors", "design": {"substrate": "SrSn2As2", "film": "LaMg", "fit": 1}, "method": "One abrupt interface between two stoichiometric slabs in vacuum, at 0 K, with the film strained to the substrate. Indices are on the axes of each space group's standard setting. Each crystal was relaxed beforehand in r²SCAN+rVV10 in VASP. The learned potential PET-MAD ranked its faces and endings, and with D3 chose the arrangement, and but for magnetic metals and some other magnets set the film's thinning and inner displacements and each slab's far face, which DFT holds as they are. r²SCAN+rVV10 in our DFT code (PAW, 480 eV, dipole correction) relaxed up to 6 Å on each side of the interface, and the same atoms of each slab alone, for up to three pairs of endings. The values are those of the pair with the highest work of separation less the cost of its two cuts, which is the potential's less what the bare slabs gain in DFT.", "check_against_measurements": {"summary": "The works were compared with published values for 30 pairs. The 6 pairs of solid elements, whose values rest on estimated surface energies, were 0.27 J/m² off (root mean square), but the 24 of a metal on a carbide, nitride or boride, mostly measured as liquid drops and then raised by 28% (the median by which the solid metals' calculated surface energies exceed their liquids' measured surface tensions), were 1.3 J/m² too high on average, and their differences hardly beat predicting none (1.15 against 1.26 J/m²). The work functions of 41 faces, nearly all of elements, were 0.31 eV off, and 0.11 eV too low on average. Works between other compounds, and the distance, are unchecked. About a fifth of the library was added after this comparison: most of its magnets, ordered alloys and semimetals, every crystal of over 24 atoms, and those with Pr, Nd or a noble gas.", "properties": {"work of separation": {"bar": "missed, with an error in a change of 1.18 J/m², against a bar of 0.45 and 1.44 for predicting no change", "least_change_taken_as_resolved": "1.45 J/m²"}, "contact potential": {"bar": "missed, with an error in a change of 0.41 eV, against a bar of 0.30 and 0.82 for predicting no change", "least_change_taken_as_resolved": "0.45 eV"}}}, "warnings": ["Nothing tests how far the two crystals would react in time, or whether this interface could be grown. Other faces, endings or oxygen contents can give very different values."], "caution": "Some of these results are doubtful; see the notes after them.", "substrate": {"formula": "SrSn2As2", "space_group": "R-3m", "lattice_lengths_A": [4.23, 4.23, 26.685], "face": "(0001)", "cells_in_the_ending": 1, "outer_planes_before_relaxing": "Sn, As at 1.4 Å", "on_the_relaxed_bare_face": "each element's outermost atom lies at a depth of 0.0 Å for Sn, 1.4 Å for As and 3.4 Å for Sr", "bare_work_function_eV": 3.78}, "film": {"formula": "LaMg", "space_group": "Pm-3m", "lattice_lengths_A": [3.963, 3.963, 3.963], "face": "(111)", "cells_in_the_ending": 1, "outer_planes_before_relaxing": "La, Mg at 1.1 Å, La at 2.3 Å", "on_the_relaxed_bare_face": "each element's outermost atom lies at a depth of 0.0 Å for La and 1.0 Å for Mg", "note": "The lattice lengths are the unstrained crystal's, and the bare levels the strained film's.", "bare_work_function_eV": 2.48}, "fit": "4 cells of LaMg(111) on 7 of SrSn₂As₂(0001), with [01-1] along [41-50], in 108.5 Å² and 118 atoms; the film is strained by −0.2% and −0.2% in the plane and +0.2% along its normal", "values": {"work_of_separation_J_per_m2": 2.41, "shortest_distance_across_A": 2.82, "contact_potential_eV": -1.29}, "standard_errors": {"contact_potential_eV": 0.19}, "definitions": {"work_of_separation_J_per_m2": "The energy to part the interface into two relaxed slabs, with the film still strained.", "shortest_distance_across_A": "The shortest distance between an atom of the substrate and one of the film.", "contact_potential_eV": "The film's work function less the substrate's, on the bare faces that join.", "standard_errors": "Rough allowances for tied endings, a field in a slab, charge in r²SCAN's bands or a semimetal's gap on the k-mesh. They aren't statistical, and leave out the method's own error."}, "search": ["the learned potential PET-MAD, with D3's dispersion, relaxed 32 placings of 2 pairs of endings, and has a work of separation of 2.17 J/m² for this one", "SrSn₂As₂ ends, before relaxing and in one cell of its face, in Sn, As at 1.4 Å", "LaMg ends, before relaxing and in one cell of its face, in La, Mg at 1.1 Å, La at 2.3 Å"], "other_endings": ["in the same DFT with LaMg ending in Mg, La at 1.1 Å, Mg at 2.3 Å, which ranks 1.24 J/m² behind: contact potential −0.36 eV and work of separation 1.17 J/m², with a bare work function of 3.41 eV for LaMg and Mg–As nearest across (its joined cell's furthest atom, of Sn, moved 1.92 Å; less sure, for a rearranged joined cell, the start of a reaction or of mixing and a slab that may have changed form)"], "bonding": "shortest distance across 2.82 Å (Mg–Sn, the film's atom first); contacts within 1.17 times their covalent radii and 0.7 Å of both atoms' shortest: Mg–Sn 9.2 per nm² at 2.82–3.24 Å, La–As 11.1 per nm² at 2.88–3.10 Å, La–Sn 18.4 per nm² at 3.09–3.53 Å", "structure": {"cell_A": [[-2.115, 10.989, 0.0], [-8.46, -7.326, 0.0], [0.0, 0.0, 43.2]], "symbols": "Sn As Sr As Sn Sn As Sr As Sn Sn As Sr As Sn Sn As Sr As Sn Sn As Sr As Sn Sn As Sr As Sn Sn As Sr As Sn Sn As Sr As Sn Sn As Sr As Sn Sn As Sr As Sn Sn As Sr As Sn Sn As Sr As Sn Sn As Sr As Sn Sn As Sr As Sn Mg La Mg La Mg La Mg La Mg La Mg La Mg La Mg La Mg La Mg La Mg La Mg La Mg La Mg La Mg La Mg La Mg La Mg La Mg La Mg La Mg La Mg La Mg La Mg La", "substrate_atoms": 70, "positions_from_the_learned_potential_A": [[-6.35, -1.22, 6.84], [-6.34, -3.66, 8.22], [-4.23, -2.44, 10.15], [-6.34, -1.22, 12.13], [-4.23, -0.0, 13.48], [-4.23, -2.44, 15.72], [-6.34, -1.22, 17.08], [-6.39, -3.66, 18.93], [-4.28, -2.42, 20.67], [-6.04, -2.6, 22.72], [-8.46, 2.44, 6.84], [-8.46, 0.0, 8.22], [-6.35, 1.22, 10.15], [-8.46, 2.44, 12.13], [-6.34, 3.66, 13.48], [-6.34, 1.22, 15.72], [-8.46, 2.44, 17.08], [-8.46, -0.01, 19.16], [-6.42, 1.28, 21.3], [-7.44, 3.39, 22.7], [-4.23, 2.44, 6.84], [-4.23, 0.0, 8.22], [-2.12, 1.22, 10.15], [-4.23, 2.44, 12.13], [-2.11, 3.66, 13.48], [-2.11, 1.22, 15.72], [-4.23, 2.44, 17.08], [-4.24, 0.13, 19.09], [-2.12, 1.21, 21.17], [-5.35, 0.06, 23.65], [-6.35, 6.11, 6.84], [-6.34, 3.67, 8.22], [-4.23, 4.89, 10.15], [-6.34, 6.11, 12.13], [-4.23, 7.33, 13.48], [-4.23, 4.88, 15.72], [-6.34, 6.11, 17.08], [-6.34, 3.62, 18.94], [-4.18, 4.91, 20.66], [-6.33, 6.11, 21.8], [-8.46, -4.88, 6.84], [-8.46, -7.32, 8.22], [-8.46, 4.89, 10.15], [-8.46, -4.88, 12.13], [-6.34, -3.66, 13.48], [-8.46, 4.88, 15.72], [-8.46, -4.88, 17.08], [-0.1, -0.08, 19.09], [-8.47, 4.85, 20.68], [-1.5, 4.59, 23.62], [-2.12, 6.11, 6.84], [-2.12, 3.67, 8.22], [-8.46, -2.44, 10.15], [-2.11, 6.11, 12.13], [-8.46, -0.0, 13.48], [-8.46, -2.44, 15.72], [-2.11, 6.11, 17.08], [-2.0, 3.6, 19.09], [-8.37, -2.43, 21.31], [-3.44, 6.52, 22.71], [-2.12, -1.22, 6.84], [-4.23, 7.33, 8.22], [-2.12, 8.55, 10.15], [-2.11, -1.22, 12.13], [-0.0, -0.0, 13.48], [-2.11, 8.55, 15.72], [-2.11, -1.22, 17.08], [-4.21, 7.36, 18.93], [-2.13, 8.44, 21.29], [-10.08, 2.62, 23.62], [-2.11, 9.79, 36.36], [-7.4, 3.07, 35.44], [-8.46, 0.02, 34.55], [-2.12, 9.79, 33.21], [-7.41, 3.08, 32.08], [-8.47, 0.03, 30.98], [-2.12, 9.8, 29.83], [-7.37, 3.14, 28.75], [-8.49, 0.0, 27.33], [-2.26, 9.88, 26.64], [-7.53, 2.91, 25.54], [-8.45, -0.01, 23.33], [-5.29, 0.63, 36.36], [-2.12, 1.24, 35.44], [-3.17, -1.81, 34.55], [-5.29, 0.63, 33.21], [-2.12, 1.25, 32.08], [-3.18, -1.8, 30.98], [-5.3, 0.64, 29.83], [-2.12, 1.25, 28.71], [-3.32, -2.0, 27.06], [-5.21, 0.71, 26.66], [-2.19, 1.21, 25.32], [-2.54, -1.3, 22.78], [-1.06, 4.29, 36.36], [-6.34, -2.42, 35.44], [-7.4, -5.47, 34.55], [-1.07, 4.3, 33.21], [-6.35, -2.42, 32.08], [-7.41, -5.46, 30.98], [-1.07, 4.3, 29.83], [-6.31, -2.48, 28.76], [-7.12, -5.47, 27.1], [-1.07, 4.11, 26.64], [-6.46, -2.25, 25.56], [-8.21, -5.24, 22.81], [-6.34, 6.12, 36.36], [-3.17, 6.73, 35.44], [-4.23, 3.69, 34.55], [-6.35, 6.13, 33.21], [-3.18, 6.74, 32.08], [-4.24, 3.69, 30.98], [-6.35, 6.13, 29.83], [-3.27, 6.76, 28.75], [-4.36, 3.91, 27.1], [-6.33, 6.12, 25.06], [-2.94, 6.75, 25.54], [-4.09, 2.82, 22.77]], "relaxed_positions_A": [[-6.35, -1.22, 6.84], [-6.34, -3.66, 8.22], [-4.23, -2.44, 10.15], [-6.34, -1.22, 12.13], [-4.23, 0.0, 13.48], [-4.23, -2.44, 15.72], [-6.34, -1.22, 17.08], [-6.31, -3.61, 19.13], [-4.13, -2.35, 21.19], [-5.17, -0.69, 23.04], [-8.46, 2.44, 6.84], [-8.46, 0.0, 8.22], [-6.35, 1.22, 10.15], [-8.46, 2.44, 12.13], [-6.34, 3.66, 13.48], [-6.34, 1.22, 15.72], [-8.46, 2.44, 17.08], [-8.4, -0.02, 19.01], [-6.26, 1.17, 21.12], [-8.18, 3.44, 23.16], [-4.23, 2.44, 6.84], [-4.23, 0.0, 8.22], [-2.12, 1.22, 10.15], [-4.23, 2.44, 12.13], [-2.11, 3.66, 13.48], [-2.11, 1.22, 15.72], [-4.23, 2.44, 17.08], [-4.21, 0.02, 19.14], [-2.19, 1.35, 21.03], [-3.38, -2.56, 25.13], [-6.35, 6.11, 6.84], [-6.34, 3.67, 8.22], [-4.23, 4.89, 10.15], [-6.34, 6.11, 12.13], [-4.23, 7.33, 13.48], [-4.23, 4.88, 15.72], [-6.34, 6.11, 17.08], [-6.31, 3.56, 19.04], [-4.58, 5.03, 21.1], [-6.69, 6.27, 22.5], [-8.46, -4.88, 6.84], [-8.46, -7.32, 8.22], [-8.46, 4.89, 10.15], [-8.46, -4.88, 12.13], [-6.34, -3.66, 13.48], [-8.46, 4.88, 15.72], [-8.46, -4.88, 17.08], [-0.06, 0.01, 19.01], [-8.39, 4.75, 20.82], [-1.55, 4.74, 23.47], [-2.12, 6.11, 6.84], [-2.12, 3.67, 8.22], [-8.46, -2.44, 10.15], [-2.11, 6.11, 12.13], [-8.46, 0.0, 13.48], [-8.46, -2.44, 15.72], [-2.11, 6.11, 17.08], [-2.16, 3.75, 19.16], [-8.48, -2.34, 21.1], [-3.26, 6.8, 22.51], [-2.12, -1.22, 6.84], [-4.23, 7.33, 8.22], [-2.12, 8.55, 10.15], [-2.11, -1.22, 12.13], [0.0, 0.0, 13.48], [-2.11, 8.55, 15.72], [-2.11, -1.22, 17.08], [-4.24, 7.36, 19.05], [-1.98, 8.5, 20.86], [-10.28, 4.36, 25.06], [-2.52, 9.04, 36.48], [-7.81, 2.32, 35.56], [-8.87, -0.73, 34.67], [-2.53, 9.04, 33.33], [-7.82, 2.33, 32.2], [-8.88, -0.72, 31.1], [-2.53, 9.05, 29.95], [-7.75, 2.18, 28.89], [-8.82, -0.7, 27.23], [-2.63, 9.01, 26.62], [-7.66, 2.29, 25.69], [-8.39, 0.17, 22.89], [-5.7, -0.12, 36.48], [-2.53, 0.49, 35.56], [-3.58, -2.56, 34.67], [-5.71, -0.12, 33.33], [-2.53, 0.5, 32.2], [-3.59, -2.55, 31.1], [-5.71, -0.11, 29.95], [-2.64, 0.59, 28.87], [-3.62, -2.65, 27.95], [-5.54, -0.26, 26.41], [-2.6, 0.51, 25.42], [-1.77, -1.07, 22.62], [-1.47, 3.54, 36.48], [-6.76, -3.17, 35.56], [-7.81, -6.22, 34.67], [-1.48, 3.55, 33.33], [-6.76, -3.16, 32.2], [-7.82, -6.21, 31.1], [-1.48, 3.55, 29.95], [-6.84, -3.07, 28.8], [-7.77, -6.32, 27.88], [-1.27, 3.44, 26.37], [-7.04, -2.62, 24.78], [-8.28, -4.91, 22.4], [-6.75, 5.37, 36.48], [-3.58, 5.99, 35.56], [-4.64, 2.94, 34.67], [-6.76, 5.38, 33.33], [-3.59, 5.99, 32.2], [-4.65, 2.94, 31.1], [-6.76, 5.39, 29.95], [-3.47, 5.96, 28.8], [-4.79, 3.1, 27.18], [-7.21, 5.71, 25.84], [-3.69, 5.87, 25.4], [-4.3, 2.61, 22.91]], "largest_force_eV_per_A": 0.04}, "notes_on_the_results": {"warnings": ["SrSn₂As₂ has few states at its Fermi level, which its faces, strain or doping can therefore move, and it's calculated without spin–orbit coupling. On this k-mesh its slab shows a gap of 0.39 eV, within which that level is unsure, and the standard errors allow half of it.", "The joined cell has rearranged, moving an atom of Sn in SrSn₂As₂ by 5.8 Å and an atom of La in LaMg by 2.8 Å, and another search could end elsewhere.", "The crystals have begun to react or mix, and the values include that. These atoms have lost at least half of their shortest bonds to their own crystal, and are bonded to the other: 1 As of SrSn₂As₂ (from Sn to La), 3 Sn of SrSn₂As₂ (from As to Mg) and 2 La of LaMg (from Mg to As).", "In the joined cell, through much of the slab of LaMg, some distances between neighbours have changed by about 0.5 Å beyond any strain, so it may no longer have the structure that is named."]}, "run_times": ["structure search with the learned potential PET-MAD and D3 (118 atoms): 217 s on 16 vCPUs (AMD EPYC).", "r²SCAN+rVV10 relaxation of a slab in our DFT code, 6 runs (48 to 118 atoms): 60 to 1,494 s each on 16 vCPUs (AMD EPYC).", "r²SCAN+rVV10 single point of a slab in our DFT code, 2 runs (118 atoms): 543 to 787 s each on 60 vCPUs (Intel Xeon).", "r²SCAN+rVV10 single point of a slab in our DFT code, 3 runs (48 to 70 atoms): 106 to 255 s each on 16 vCPUs (AMD EPYC, Intel Xeon)."]}